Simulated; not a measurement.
{"formula": "Cs2PaCl6", "space_group": "P-3m1", "property": "Bader charges", "method": {"name": "r²SCAN+rVV10, with Bader's analysis of the density", "program": "our DFT code", "known_error": "In our tests on over 100 crystals, our DFT code's and VASP's mean charges of an element differed by 0.01 e in the median, and by about 0.3 e at most, in perchlorates, where our DFT code's match a calculation with all the electrons."}, "notes": ["A Bader charge is not an oxidation state: in a salt it's usually smaller, and in an alloy it also counts how the atoms share the space.", "Our own script averages the atoms' charges, and gives any maximum of the density on a bond between two like atoms of a non-metal or metalloid to those atoms.", "The values leave out spin–orbit coupling.", "The remaining notes are on the crystal's structure and ground state.", "Few compounds of Pa have been made, so a missing competing phase is likelier than usual.", "A partly filled 5f shell has several states in r²SCAN, and a calculation can end in one that is up to 0.1 eV per atom above the lowest, with another gap and another ranking of the magnetic orders.", "r²SCAN puts the filled 5f levels of protactinium too high and the empty ones too low, so the real gap may be much wider than r²SCAN's, as it was by 1.5 to 2 eV in our tests of three dioxides.", "With spin–orbit coupling a gap in r²SCAN+rVV10 is usually too narrow, so it needn't be nearer the real one than the gap without.", "r²SCAN+rVV10 can choose the wrong magnetic order, or give one to a crystal that really has none."], "caution": "The crystal's structure or ground state is in some doubt; see the notes after the results.", "structure": {"cell": {"a": 7.47, "c": 5.975}, "sites": [["Cs", "2d", "1/3", "2/3", 0.2631], ["Pa", "1a", 0, 0, 0], ["Cl", "6i", 0.1703, 0.8297, 0.7555]], "relaxed_in": "r²SCAN+rVV10", "starting_structure": "a calculated one, made by putting other elements into a structure from the Materials Project or the Crystallography Open Database and relaxing it with the learned potential PET-OMat"}, "values": {"mean_charges_e": {"Cs": 0.88, "Pa": 2.48, "Cl": -0.71}, "mean_basin_volumes_Å3": {"Cs": 37.2, "Pa": 19.4, "Cl": 32.5}}, "ground_state": {"method": "r²SCAN+rVV10", "program": "our DFT code", "energy_above_hull_meV_per_atom": 0, "magnetic_order": "ferromagnetic", "kind_of_order_is_decided_in_this_method": false}, "notes_on_the_results": {"notes": ["The remaining notes are on the crystal's structure and ground state.", "The ground state's moments on protactinium are the spins alone, without the orbital moments that spin–orbit coupling brings. The real moments on protactinium, and their order, may be quite different, or they may vanish.", "The magnetic order is undecided, since the lowest states are too close to rank with confidence."]}, "run_times": {"this_property": ["Our DFT code, r²SCAN+rVV10 single point with Bader charges (9 atoms, 288 k-points, spin-polarised): 36 s on 16 vCPUs (Intel Xeon)."]}}